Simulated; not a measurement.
{"fragment": "AlF3", "formula": "AlF3", "face": "Pt(111)", "about": "Part of a network of reactions for the thermal atomic layer deposition of Pt on itself. The slab was cut from the crystal at rev-vdW-DF2's lattice (a = 3.954 Å), and is 6.8 Å thick, with its lowest 50% of atoms held. In rev-vdW-DF2's tests of this slab with Cl, CO and an adatom, a finer k-mesh than the energies' moved an energy of adsorption by up to 0.02 eV (1.5%), a wider cell (where the site was the same) by 0.03 eV (1.7%), and more held layers by 0.04 eV (2.7%), where the percentages are of those energies' mean size.", "method": "Plane-wave PAW DFT. rev-vdW-DF2 made the structures and vibrations, from starts that learned potentials proposed, and r²SCAN+rVV10, optB88-vdW and RPBE are single points on those structures. optB88-vdW is close kin to rev-vdW-DF2, so their agreement shows little, and RPBE has no dispersion, so it binds large fragments too weakly. A star marks what is adsorbed. Each fragment is alone in its cell on a clean face, where a film that grows is crowded and rough. Energies are electronic, with no zero-point energy unless they say so. The slab is Pt76, with its lowest 38 atoms held, in a cell of 1.29 nm² by 22.5 Å, with a dipole correction. Its k-mesh is 2×2 shifted for structures and 3×3 shifted for energies, which are extrapolated from a Gaussian smearing of 0.2 eV. Each energy had a search for lower electronic states. rev-vdW-DF2's also tested for a magnet, and the other methods have spin only where it found one. Free molecules and solids were relaxed in rev-vdW-DF2 too, in cells and meshes of their own, and each method has one cutoff for them and the slab. Atoms count as bonded within 1.22 times the sum of their covalent radii plus 0.1 Å, and hollows of different stacking aren't told apart. Wavenumbers are with the slab held still, so by the reduced mass the stretch of a bond to one of its atoms is too low, by up to about half where that atom is much the lighter.", "search": "The learned potential PET-MAD relaxed 112 starts, which were made by docking it at random sites. It then tried 64 changes to the lowest. Another learned potential relaxed 144 more starts. DFT relaxed 5 of the proposed structures.", "known_errors": ["Against 9 binding energies of H, O and small molecules on Ru, Rh and Ir, derived from measurements, the mean absolute error was 0.33 eV (29% of the mean size) in rev-vdW-DF2, 0.49 (43%) in r²SCAN+rVV10, 0.33 (29%) in optB88-vdW and 0.29 (25%) in RPBE. In rev-vdW-DF2, all of them were too strong. RPBE's error is mostly that of NH₃ and two alkanes, which it binds too weakly or not at all. In rev-vdW-DF2, 7 differences between them of over 0.2 eV (0.61 on average) were 25% off, and 100% had the right sign. So rev-vdW-DF2 missed our pass mark (0.2 eV and 25%, with differences under 50% off and 85% right in sign). Trends between faces are barely tested. No measured case had a halogen, a precursor or a large ligand, or was on Mo or a compound.", "In all 26 whole reactions that were checked against tabulated enthalpies (of metal halides, carbonyls and RuO₄), all four methods put the way from the gaseous precursor to the film too far uphill, by a mean 1.6 to 1.9 eV a molecule (47% to 57% of the mean size). Their spread doesn't show this error, and how it's shared among the steps is unknown.", "A random 75 early fragments were searched again, about three times as hard and from another seed. In rev-vdW-DF2 that found a state over 0.1 eV lower (3% of a mean formation energy) in 6 of them, by at most 0.8 eV. The larger ones among them had had about 50 to 65 starts on PET-MAD, where later ones have 112."], "adsorption_energy_eV": {"reaction": "AlF3(g) → AlF3*", "rev-vdW-DF2": -1.0, "r²SCAN+rVV10": -1.37, "optB88-vdW": -1.07, "RPBE": -0.34, "range": "1.03 eV, 109% of their mean size (0.37 eV without RPBE)", "signs": "agree"}, "formation_energy_eV": {"reaction": "Al(solid) + 3 HF(g) → AlF3* + 1.5 H2(g)", "rev-vdW-DF2": -4.72, "r²SCAN+rVV10": -5.16, "optB88-vdW": -5.14, "RPBE": -3.85, "range": "1.31 eV, 28% of their mean size (0.44 eV without RPBE)", "signs": "agree"}, "desorption": {"about": "Whole, by detailed balance with an ideal gas, assuming that every collision sticks with no barrier, on 15 sites a nm². It may react sooner. The adsorbate's atoms vibrate harmonically on a rigid slab, with imaginary modes and those under 50 cm⁻¹ raised to that, which understates the entropy of what is loosely bound.", "°C": [200, 300, 400], "rev-vdW-DF2_zero_point_change_on_adsorbing_eV": 0.01, "free_energy_of_adsorption_at_10_Pa_eV": {"rev-vdW-DF2": [0.16, 0.39, 0.62], "r²SCAN+rVV10": [-0.21, 0.02, 0.25], "optB88-vdW": [0.09, 0.32, 0.54], "RPBE": [0.82, 1.05, 1.28]}, "log10_rate_constant_per_s": {"rev-vdW-DF2": [5.7, 7.3, 8.5], "r²SCAN+rVV10": [1.7, 4.1, 5.7], "optB88-vdW": [4.9, 6.7, 7.9], "RPBE": [12.7, 13.2, 13.4], "range": [11.0, 9.1, 7.7], "range_without_RPBE": [4.0, 3.2, 2.8]}}, "in_rev-vdW-DF2": {"bonded": "Al to 3 Pt", "bonds_to_the_slab_Å": {"Al1–Pt(s)": [2.54, 3.13, 3.13]}, "own_bonds_Å": {"Al1–F2": 1.66, "Al1–F3": 1.71, "Al1–F4": 1.71}, "bader_charge_e": -0.02, "bader_charges_e": {"Al1": 2.49, "F2": -0.86, "F3": -0.83, "F4": -0.83}, "work_function_eV": {"clean": 5.95, "with_it": 6.63}, "d_band_centre_of_the_bonded_atoms_when_clean_eV": -2.18, "largest_move_of_a_slab_atom_Å": 0.06, "wavenumbers_cm-1": "35 54 55 92 120 146 215 226 320 601 719 830", "structure_Å": "Al1 0.00 0.00 2.40; F2 -0.52 -1.21 3.41; F3 -0.87 1.47 2.49; F4 1.66 0.37 2.49; Pt(s) 1.88 0.75 0.01; Pt(s) -0.40 -0.92 0.06; Pt(s) -0.74 1.89 0.01"}, "run_times": ["a search for a fragment's poses with the learned potential PET-MAD (80 atoms): 543 s on 16 vCPUs (Intel Xeon).", "relaxations with a learned potential, and not DFT (80 atoms): 10 s on one shared H100.", "rev-vdW-DF2 relaxation of a slab, 6 runs (76 to 80 atoms): 85 to 352 s each on 16 vCPUs (AMD EPYC, Intel Xeon).", "rev-vdW-DF2 single point on a slab, with a search for lower electronic states, 3 runs (76 to 80 atoms): 46 to 482 s each on 16 vCPUs (AMD EPYC, Intel Xeon).", "r²SCAN+rVV10 single point on a slab, with a search for lower electronic states, 2 runs (76 to 80 atoms): 205 to 208 s each on 16 vCPUs (AMD EPYC).", "optB88-vdW single point on a slab, with a search for lower electronic states, 2 runs (76 to 80 atoms): 71 to 74 s each on 16 vCPUs (AMD EPYC).", "RPBE single point on a slab, with a search for lower electronic states, 2 runs (76 to 80 atoms): 78 to 227 s each on 16 vCPUs (AMD EPYC, Intel Xeon).", "rev-vdW-DF2 force constants of an adsorbate by finite differences in the DFT code (80 atoms): 586 s on 16 vCPUs (AMD EPYC)."]}